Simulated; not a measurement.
{"series": "Core levels after adsorption of H2S on monoclinic ZrO₂(-111)", "what_changes": "how the surface is ended", "about": "These values are gathered from the members' own records, and the series may have further members that aren't given here. A pair of members is compared in the methods that have both. The methods disagree on it if two put it in opposite orders, each by more than any stated margin, and it's otherwise too close to tell if one is within that margin. Signs are counted likewise. A percentage is null where the mean size is within the margin. Agreement between methods doesn't show that they're right.", "quantities": [{"quantity": "S 2p3/2 binding energy from the clean face's vacuum level, in eV", "methods_and_checks": ["Plane-wave PAW DFT in VASP 6.6.1, as the difference of total energies with and without a core hole, corrected on a surface for the hole's periodic images. Each functional takes the same structure, which r²SCAN+rVV10 in our DFT code relaxed, mostly from a learned potential's proposal. Each element's binding energies are tied to one measured line, so the functionals' agreement on their size shows little, and it's their changes between members that test them. The runs have a frozen core, and on our test molecules r²SCAN's 2p shifts of Al, Si, P and S were on average 6 to 7% larger than all-electron PySCF's, by up to 0.6 eV, and some metals' were off by as large a share or more. A small shift whose initial- and final-state parts nearly cancel can be off by a larger one. A member with unlike atoms of an element gives the sort that its note names. Unless the quantity names an element, that atom can be of another element from one member to the next, as the one that binds comes first. Outside metals each face has its own zero, its vacuum level, so a change of binding energy between faces includes that of their potentials, and spectra wouldn't show it as it stands. Members can differ in their site and coverage, and their own records have the known errors."], "members": [{"member": "bare monoclinic ZrO₂(-111)", "note": "2p3/2 of S in H2S, bonded to 2 H, and to Zr of the surface; its sort is unchecked against measurements", "r²SCAN": 168.76, "HSE06": 168.83, "PBEsol": 168.72}, {"member": "hydroxylated monoclinic ZrO₂(-111), with 4.5 bridging OH per nm²", "note": "2p3/2 of S in H2S, bonded to 2 H, and to Zr of the surface; its sort is unchecked against measurements", "r²SCAN": 168.69, "HSE06": 168.76, "PBEsol": 168.61}], "agreement": {"margin": 0.1, "all methods": {"on_each_member's_sign": {"agree": 2, "disagree": 0}, "on_each_pair's_order": {"agree": 0, "disagree": 0, "too_close_to_tell": 1}}, "HSE06 against r²SCAN": {"on_each_member's_sign": {"agree": 2, "disagree": 0}, "on_each_pair's_order": {"agree": 0, "disagree": 0, "too_close_to_tell": 1}, "mean_difference": 0.07, "mean_absolute_difference_as_percent_of_the_mean_size": 0.0, "mean_absolute_difference_in_changes_between_members_as_percent_of_their_mean_size": null}, "PBEsol against r²SCAN": {"on_each_member's_sign": {"agree": 2, "disagree": 0}, "on_each_pair's_order": {"agree": 0, "disagree": 0, "too_close_to_tell": 1}, "mean_difference": -0.06, "mean_absolute_difference_as_percent_of_the_mean_size": 0.0, "mean_absolute_difference_in_changes_between_members_as_percent_of_their_mean_size": null}}}, {"quantity": "shift from free H2S's S bonded to 2 H, in eV", "methods_and_checks": ["Plane-wave PAW DFT in VASP 6.6.1, as the difference of total energies with and without a core hole, corrected on a surface for the hole's periodic images. Each functional takes the same structure, which r²SCAN+rVV10 in our DFT code relaxed, mostly from a learned potential's proposal. Each element's binding energies are tied to one measured line, so the functionals' agreement on their size shows little, and it's their changes between members that test them. The runs have a frozen core, and on our test molecules r²SCAN's 2p shifts of Al, Si, P and S were on average 6 to 7% larger than all-electron PySCF's, by up to 0.6 eV, and some metals' were off by as large a share or more. A small shift whose initial- and final-state parts nearly cancel can be off by a larger one. A member with unlike atoms of an element gives the sort that its note names. Unless the quantity names an element, that atom can be of another element from one member to the next, as the one that binds comes first. Outside metals each face has its own zero, its vacuum level, so a change of binding energy between faces includes that of their potentials, and spectra wouldn't show it as it stands. Members can differ in their site and coverage, and their own records have the known errors."], "members": [{"member": "bare monoclinic ZrO₂(-111)", "note": "2p3/2 of S in H2S, bonded to 2 H, and to Zr of the surface; counted from free H2S's S bonded to 2 H; its sort is unchecked against measurements", "r²SCAN": -1.44, "HSE06": -1.37, "PBEsol": -1.48}, {"member": "hydroxylated monoclinic ZrO₂(-111), with 4.5 bridging OH per nm²", "note": "2p3/2 of S in H2S, bonded to 2 H, and to Zr of the surface; counted from free H2S's S bonded to 2 H; its sort is unchecked against measurements", "r²SCAN": -1.51, "HSE06": -1.44, "PBEsol": -1.59}], "agreement": {"margin": 0.1, "all methods": {"on_each_member's_sign": {"agree": 2, "disagree": 0}, "on_each_pair's_order": {"agree": 0, "disagree": 0, "too_close_to_tell": 1}}, "HSE06 against r²SCAN": {"on_each_member's_sign": {"agree": 2, "disagree": 0}, "on_each_pair's_order": {"agree": 0, "disagree": 0, "too_close_to_tell": 1}, "mean_difference": 0.07, "mean_absolute_difference_as_percent_of_the_mean_size": 4.7, "mean_absolute_difference_in_changes_between_members_as_percent_of_their_mean_size": null}, "PBEsol against r²SCAN": {"on_each_member's_sign": {"agree": 2, "disagree": 0}, "on_each_pair's_order": {"agree": 0, "disagree": 0, "too_close_to_tell": 1}, "mean_difference": -0.06, "mean_absolute_difference_as_percent_of_the_mean_size": 4.1, "mean_absolute_difference_in_changes_between_members_as_percent_of_their_mean_size": null}}}, {"quantity": "shift from the substrate's own line, of a surface atom that the species has changed, in eV", "methods_and_checks": ["Plane-wave PAW DFT in VASP 6.6.1, as the difference of total energies with and without a core hole, corrected on a surface for the hole's periodic images. Each functional takes the same structure, which r²SCAN+rVV10 in our DFT code relaxed, mostly from a learned potential's proposal. Each element's binding energies are tied to one measured line, so the functionals' agreement on their size shows little, and it's their changes between members that test them. The runs have a frozen core, and on our test molecules r²SCAN's 2p shifts of Al, Si, P and S were on average 6 to 7% larger than all-electron PySCF's, by up to 0.6 eV, and some metals' were off by as large a share or more. A small shift whose initial- and final-state parts nearly cancel can be off by a larger one. A member with unlike atoms of an element gives the sort that its note names. Unless the quantity names an element, that atom can be of another element from one member to the next, as the one that binds comes first. Outside metals each face has its own zero, its vacuum level, so a change of binding energy between faces includes that of their potentials, and spectra wouldn't show it as it stands. Members can differ in their site and coverage, and their own records have the known errors."], "members": [{"member": "bare monoclinic ZrO₂(-111)", "note": "3d5/2 of surface Zr bonded to 6 O, and to S of the species; its sort is unchecked against measurements", "r²SCAN": 0.15, "HSE06": 0.17, "PBEsol": 0.13}, {"member": "hydroxylated monoclinic ZrO₂(-111), with 4.5 bridging OH per nm²", "note": "3d5/2 of surface Zr bonded to 6 O, and to S of the species; its sort is unchecked against measurements", "r²SCAN": -0.24, "HSE06": -0.25, "PBEsol": -0.23}], "agreement": {"margin": 0.1, "all methods": {"on_each_member's_sign": {"agree": 2, "disagree": 0}, "on_each_pair's_order": {"agree": 1, "disagree": 0}}, "HSE06 against r²SCAN": {"on_each_member's_sign": {"agree": 2, "disagree": 0}, "on_each_pair's_order": {"agree": 1, "disagree": 0}, "mean_difference": 0.005, "mean_absolute_difference_as_percent_of_the_mean_size": 7.7, "mean_absolute_difference_in_changes_between_members_as_percent_of_their_mean_size": 7.7}, "PBEsol against r²SCAN": {"on_each_member's_sign": {"agree": 2, "disagree": 0}, "on_each_pair's_order": {"agree": 1, "disagree": 0}, "mean_difference": -0.005, "mean_absolute_difference_as_percent_of_the_mean_size": 7.7, "mean_absolute_difference_in_changes_between_members_as_percent_of_their_mean_size": 7.7}}}]}